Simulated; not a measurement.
{"formula": "LaIrPtGa5", "space_group": "Imm2", "property": "relaxed structure and formation energy", "method": {"name": "r²SCAN", "program": "our DFT code", "known_error": "On alloys and other crystals with few anions or none in our tests, it missed measured formation enthalpies by 0.05 eV per atom and volumes by 1.5% on average. Its competing phases and elements may have used any of our builds. Put on one zero, their energies agreed within 0.13 meV per atom in nine of ten, but about one magnetic run in fifty ended in another state."}, "notes": ["A learned potential took the relaxation's first steps, and DFT finished it. No distortion of lower symmetry was looked for, except any that an order of spins or orbitals brings, so the crystal may be unstable against one.", "The values with spin–orbit coupling rest on a further run, with no atom moved. All the others leave it out. In our tests on six compounds, our DFT code and VASP differed by 0.01 eV per atom on average in the coupling's effect on the formation energy.", "The hull is built from a list of measured and predicted phases of these elements, in the same method. Most of those were relaxed by a learned potential and then loosely by DFT, which in a few left the potential's cell as it was.", "In our tests the cohesive energies of 22 transition metals missed by 0.4 eV per atom on average, and a compound carries its elements' errors in proportion.", "The states at the Fermi level are averaged over about 0.1 eV.", "A label such as Ga1 counts that element's sites, in the structure's order.", "The formation energy is relative to double hcp La, fcc Ir, fcc Pt and α-Ga.", "Our list of phases has no other structure of this formula, so none was compared."], "structure": {"cell": {"a": 4.126, "b": 7.183, "c": 10.015}, "sites": [["La", "2a", 0, 0, 0], ["Ir", "2b", 0, 0.5, 0.2344], ["Pt", "2b", 0, 0.5, 0.7584], ["Ga", "2b", 0, 0.5, 0.9972], ["Ga", "4d", 0, 0.1891, 0.6504], ["Ga", "4d", 0, 0.196, 0.3514]], "relaxed_in": "r²SCAN", "before_relaxation": {"source": "a calculated one from the Open Quantum Materials Database", "space_group": "Imm2", "cell": {"a": 4.135, "b": 7.318, "c": 10.004}, "sites": [["La", "2a", 0, 0, 0], ["Ir", "2b", 0, 0.5, 0.2395], ["Pt", "2b", 0, 0.5, 0.7572], ["Ga", "2b", 0, 0.5, 0.9991], ["Ga", "4d", 0, 0.1892, 0.6516], ["Ga", "4d", 0, 0.1956, 0.3538]]}}, "values": {"formation_energy_eV_per_atom": -0.715, "energy_above_hull_meV_per_atom": 51, "cohesive_energy_eV_per_atom": 4.58, "band_gap_eV": 0.0, "states_at_fermi_level_per_eV_per_atom": 0.3, "unenhanced_sommerfeld_coefficient_mJ_per_K2_per_mol_of_atoms": 0.7, "density_g_per_cm3": 9.79, "volume_Å3_per_atom": 18.55, "magnetic_order": "none", "formation_energy_with_spin_orbit_eV_per_atom": -0.705, "band_gap_with_spin_orbit_eV": 0.0, "states_at_fermi_level_with_spin_orbit_per_eV_per_atom": 0.31, "dimensions_of_bonding": 3, "is_polar": true, "nearest_neighbours_Å": {"Ir–Ga": 2.37, "Pt–Ga": 2.39, "La–Pt": 3.31}, "neighbours": {"La": "2 Pt at 3.31 Å, 14 Ga at 3.35 to 3.79 Å and 2 Ir at 3.37 Å", "Ir": "7 Ga (1 at 2.37, 2 at 2.48 and 4 at 2.61 Å) and 2 La at 3.37 Å", "Pt": "7 Ga (1 at 2.39, 2 at 2.48 and 4 at 2.67 Å) and 2 La at 3.31 Å", "Ga1": "1 Ir at 2.37 Å, 1 Pt at 2.39 Å (Ir–Ga–Pt 180°), 8 Ga (4 at 2.89 and 4 at 2.91 Å) and 2 La at 3.59 Å", "Ga2": "1 Pt at 2.48 Å, 2 Ir at 2.61 Å, 6 Ga at 2.72 to 3.00 Å and 3 La (2 at 3.39 and 1 at 3.76 Å)", "Ga3": "1 Ir at 2.48 Å, 2 Pt at 2.67 Å, 6 Ga at 2.82 to 3.00 Å and 3 La (2 at 3.35 and 1 at 3.79 Å)"}, "lowest_mixture_of_other_formulas": [{"formula": "LaPtGa3", "space_group": "Cmcm", "share_of_atoms": 0.357, "formation_energy_eV_per_atom": -0.922, "structure_is_by_analogy": true}, {"formula": "La2Ir3Ga9", "space_group": "Cmcm", "share_of_atoms": 0.25, "formation_energy_eV_per_atom": -0.731, "structure_is_by_analogy": true}, {"formula": "Ir4Ga9", "space_group": "I4_1/acd", "share_of_atoms": 0.232, "formation_energy_eV_per_atom": -0.486, "structure_is_by_analogy": true}, {"formula": "LaPt3Ga5", "space_group": "Pnma", "share_of_atoms": 0.161, "formation_energy_eV_per_atom": -0.878, "structure_is_by_analogy": true}], "energy_above_that_mixture_meV_per_atom": 51}, "notes_on_the_results": {"notes": ["No lower state came from starting with parallel or opposed spins."]}, "run_times": {"relaxation_and_ground_state": ["The learned potential PET-MAD, first guess at the structure, which DFT may not use (8 atoms): 12 s on 4 vCPUs (AMD EPYC).", "Our DFT code, r²SCAN single point, 8 runs (8 atoms): from 25 s (72 k-points, spin-polarised) to 55 s (576 k-points) on 4 vCPUs (Intel Xeon), summing to 4.6 min.", "Our DFT code, r²SCAN single point, 4 runs (16 atoms, spin-polarised, light settings): from 31 s (144 k-points) to 49 s (150 k-points) on 16 vCPUs (Intel Xeon), summing to 2.6 min.", "Our DFT code, r²SCAN relaxation (8 atoms, 288 k-points, 5 steps): 14 s on 16 vCPUs (AMD EPYC).", "Our DFT code, r²SCAN single point with band energies (8 atoms, 288 k-points, bands at 244 k-points): 22 s on 16 vCPUs (Intel Xeon).", "Our DFT code, r²SCAN single point with density of states (8 atoms, 135 k-points, 1,080-point k-mesh for the density of states): 45 s on 4 vCPUs (Intel Xeon).", "Our DFT code, r²SCAN+SOC single point with density of states (8 atoms, 135 k-points, 1,080-point k-mesh for the density of states): 22 s on 16 vCPUs (AMD EPYC).", "Together these used 79 vCPU-minutes."]}}